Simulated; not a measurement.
{"formula": "CdP2", "space_group": "I4_122", "property": "point defect", "of": {"defect": "Cd vacancy"}, "method": {"name": "r²SCAN supercell at one k-point, searched from several starting structures in PBEsol, corrected for its size, and set against HSE06's band edges", "program": "VASP 6.6.1, with our DFT code for the band edges and the permittivity, and pydefect 0.10.1 for the correction"}, "notes": ["Charges from +2 to −2 were calculated, in a supercell of 48 atoms whose images lie 11.0 Å apart. There, at one mean-value k-point, away from Γ, VASP relaxed 16 defect structures with PBEsol, and then, with r²SCAN, the best at each charge that the defect held. A relaxation stops, often at its first step in the second functional, once it is predicted to gain under 4 meV more in the first or 8 meV in the second, and that gain is counted. One that runs out of steps may have up to 50 meV left. The size correction (after Kumagai and Oba) uses a static permittivity of 12.7 to 14.9 by axis."], "caution": "Some of these results are doubtful; see the notes after them.", "structure": {"cell": {"a": 7.75, "c": 4.481}, "sites": [["Cd", "4a", 0, 0, 0], ["P", "8f", 0.4234, 0.25, 0.125]], "relaxed_in": "r²SCAN", "starting_structure": "a calculated one from the Alexandria database"}, "values": {"stable_charges": null, "transition_levels": null, "formation_energy_with_fermi_level_at_valence_band_top_eV": null, "formation_energy_with_fermi_level_in_mid_gap_eV": null}, "ground_state": {"method": "r²SCAN", "program": "our DFT code", "energy_above_hull_meV_per_atom": 20, "magnetic_order": "none"}, "notes_on_the_results": {"notes": ["The band edges are HSE06's, by our DFT code, 1.4 eV apart. Aligned by the mean electrostatic potential, HSE06's valence-band top lies 0.26 eV below r²SCAN's, and its conduction-band bottom 0.12 eV above r²SCAN's, whose gap is 0.99 eV with the supercell's settings. Unless it is said below, a deep level stays put while those edges move, so its depth changes by that edge's shift.", "The defect's levels aren't settled, since at a charge of +2 the whole cell rearranged. Started from the same rearrangement, the perfect supercell gains nothing that matters in PBEsol, so the rearrangement is the defect's own, and reaches too far for this cell.", "The study goes on without counting those runs of the defect, so none of the numbers below is settled. As the Fermi level rises through the gap, the defect's charge goes from 0 to −2. (0/−2) lies 0.32 eV above the valence-band top and 1.05 eV below the conduction-band bottom. It takes more than one electron at once, but there the charge −1 lies 0.05 eV higher, so near that a negative U isn't shown.", "At a charge of 0, its 4 nearest P (at first 2.63 Å away) move by up to 0.6 Å inwards, and two P have formed a bond of 2.35 Å. At a charge of −2, its 4 nearest P (at first 2.63 Å away) move about 0.05 Å inwards.", "Formation energy, not settled: 1.82 eV with the Fermi level in mid-gap (2.55 eV at the valence-band top and 0.45 eV at the conduction-band bottom), under the conditions of growth that favour the defect most, with a chemical potential, counted from the element at 0 K, of −0.39 eV for Cd, in equilibrium with solid CdP₄ from the Materials Project. Under the conditions that favour it least, it costs 0.29 eV more.", "At a charge of 0 the defect can capture an electron from the conduction-band bottom, which frees 1.00 eV. Its luminescence isn't settled, since its levels aren't, so these numbers are only for information. The atoms then move, by 11.4 amu^½ Å in mass-weighted distance, and give 1.52 eV to phonons, which is more than that, so it gives off no light. Of that relaxation, 0.07 eV is the correction for the cell's size, mostly for the ions' polarisation beyond it. The motion and its forces are only those within the cell. By the forces that set off that motion, the phonons' mean energy is 12 meV, and so the Huang–Rhys factor is 122. The two states' parabolas cross 0.04 eV up, which is the classical barrier to capture without light. Any error in HSE06's gap passes into these energies. This capture is at the level (0/−1), 0.37 eV above the valence-band top and 1.00 eV below the conduction-band bottom. That isn't among the levels above, since the state at a charge of −1 misses being stable by 0.05 eV where it comes nearest. In that state, with one unpaired electron and 36% of the atoms' spin on three P, its 4 nearest P (at first 2.63 Å away) move about 0.05 Å inwards.", "At a charge of +2 at least one starting structure didn't settle, or rearranged the whole cell, and is left out.", "These further numbers aren't settled. Another state at a charge of +2 isn't counted, since the whole cell rearranged. If it is counted, then by r²SCAN's own states, at +2, +1, 0, −1 and −2, (+2/0) lies 0.08 eV above the valence-band top.", "The remaining notes are on the crystal's structure and ground state.", "The crystal lies 20 meV per atom above another structure of this formula, one from the Materials Project in space group P4_12_12.", "At its size, the gap in r²SCAN is typically 20 to 40% too narrow, by our tests, and can be under half the real one."], "on_the_method": {"known_error": "This sort of defect wasn't checked systematically, but donors' levels deeper than 0.1 eV were 0.4 eV from measured ones on average, and anion vacancies' 0.6 eV; formation energies were 0.5 eV off for Schottky and Frenkel pairs, nearly all in halides, and a like calculation of neutral oxygen vacancies was 0.8 eV off."}}, "run_times": {"this_property": ["Our DFT code, r²SCAN single point (6 atoms, 81 k-points): 5 s on 4 vCPUs (AMD EPYC).", "Our DFT code, HSE06 single point with band energies (6 atoms, 6×6×6 k-mesh, bands at 1 k-point): 45 s on 16 vCPUs (AMD EPYC).", "Our DFT code, r²SCAN single point with band energies (6 atoms, 192 k-points, bands at 4 k-points): 8 s on 4 vCPUs (AMD EPYC).", "Our DFT code, r²SCAN DFPT Γ-point phonons, permittivity and Born charges with their ground state (6 atoms, 108 k-points, 9×9×9 k-mesh for the density and further k-points of its own for the field's response): 92 s on 4 vCPUs (AMD EPYC).", "pydefect, finite-size charge corrections, 19 runs: 2 to 3 s each on 4 vCPUs (AMD EPYC), summing to 48 s.", "Its runs, timed or not, include those on the perfect crystal, and any on an element, but not those behind its hull of competing phases."]}}